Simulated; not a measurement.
{"formula": "K4CuMg3F12", "space_group": "I4/mmm", "property": "magnetic ground state among collinear orders", "method": {"name": "r²SCAN+U (U = 3 eV on Cu)", "program": "dft", "known_error": "It can choose the wrong order, or give one to a crystal that really has none, and on three antiferromagnets of divalent Cu in our tests, r²SCAN with a U made the strongest coupling 1.3 to 1.9 times the measured one. Its competing phases and elements may have used any of our builds. Put on one zero, their energies agreed within 0.13 meV per atom in nine of ten, but about one magnetic run in fifty ended in another state."}, "notes": ["The moments are spins alone, and a site's is that within a sphere whose radius is about 0.4 of its atom's shortest bond.", "A label such as F2 counts that element's sites, in the structure's order.", "In our tests on five chlorides and bromides, the gap in r²SCAN with a U was up to 1.5 eV too narrow. We have tested no fluoride, whose gap may be several eV too narrow.", "With a U, an order of the d orbitals can distort a crystal far more than it really does."], "caution": "Some of these results are doubtful; see the notes after them.", "values": {"magnetic_order": "ferromagnetic", "kind_of_order_is_decided_in_this_method": false, "net_moment_μB_per_formula_unit": 1.0, "magnetisation_T": 0.046, "site_moments_μB": {"Cu": 0.83, "F2": 0.04}, "list_of_orders": [{"order": "spins opposed in half of the Cu–Cu pairs at 6.92 Å", "energy_meV_per_magnetic_atom": 0.0}, {"order": "spins opposed in all of the Cu–Cu pairs at 6.92 Å", "energy_meV_per_magnetic_atom": 0.0}, {"order": "parallel spins", "energy_meV_per_magnetic_atom": 0}, {"order": "no moments", "energy_meV_per_magnetic_atom": 1206}]}, "structure": {"cell": {"a": 8.047, "c": 7.875}, "sites": [["K", "8f", 0.25, 0.25, 0.25], ["Cu", "2a", 0, 0, 0], ["Mg", "2b", 0, 0, 0.5], ["Mg", "4c", 0, 0.5, 0], ["F", "4d", 0, 0.5, 0.25], ["F", "4e", 0, 0, 0.244], ["F", "8i", 0.2566, 0, 0], ["F", "8j", 0.2526, 0.5, 0]], "relaxed_in": "r²SCAN+U (U = 3 eV on Cu)", "starting_structure": "a calculated one from the Alexandria database"}, "ground_state": {"method": "r²SCAN+U", "program": "dft", "energy_above_hull_meV_per_atom": 9}, "notes_on_the_results": {"notes": ["By their coarse meshes of k-points, the list's energies can be several meV off.", "The lowest orders that were compared lie within 1 meV per magnetic atom of each other, so in this method the crystal would order only below about 10 K, if at all, unless other pairs of spins couple more strongly.", "The crystal's relaxation began in space group Im-3m with 20 atoms in the primitive cell, and didn't keep that symmetry.", "The magnetic order is undecided, since the lowest states are too close to rank with confidence. One of them has opposed spins and no net moment, and the values are for another.", "This is the lowest state found from four collinear starts. The list's distances and energies, per Cu, are from rougher runs with fewer k-points, on the structure relaxed from parallel spins. With the full k-points, and relaxed only where that promised a gain, the best other state lies within 0.1 meV per Cu of it. In the list, the state at +1206 is a metal.", "The electrons with a U may settle in several states, and this is the lowest that a search found in this cell. The orbitals with a U have less symmetry than the starting structure, and the atoms were free to follow. A run that starts from free atoms' orbitals, with high parallel spins, ends instead in a metal. That lies 31 meV per atom above the lowest state that a search of the orbitals finds, with both on a starting guess that a learned potential had relaxed and DFT hadn't."]}}